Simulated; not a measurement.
{"formula": "SrMg14VO16", "space_group": "Pmmm", "property": "altermagnetism and spin splitting", "method": {"name": "r²SCAN+U (U = 1 eV on V)", "program": "dft", "known_error": "Its classing of a given order agreed with a second analysis for all 137 antiferromagnets in our tests, so it is as sure as the calculated order and structure."}, "notes": ["The remaining notes are on the crystal's structure and ground state.", "In our tests on oxides, the gap in r²SCAN with a U missed measured ones by 0.5 eV on average, and was about as often too wide as too narrow.", "r²SCAN+U can choose the wrong magnetic order, or give one to a crystal that really has none."], "caution": "The crystal's structure or ground state is in some doubt; see the notes after the results.", "structure": {"cell": {"a": 4.341, "b": 8.545, "c": 8.62}, "sites": [["Sr", "1a", 0, 0, 0], ["Mg", "1e", 0, 0.5, 0], ["Mg", "1g", 0, 0.5, 0.5], ["Mg", "2o", 0.5, 0.2595, 0], ["Mg", "2p", 0.5, 0.2517, 0.5], ["Mg", "2s", 0.5, 0, 0.2583], ["Mg", "2t", 0.5, 0.5, 0.2514], ["Mg", "4u", 0, 0.2556, 0.255], ["V", "1c", 0, 0, 0.5], ["O", "1b", 0.5, 0, 0], ["O", "1d", 0.5, 0, 0.5], ["O", "1f", 0.5, 0.5, 0], ["O", "1h", 0.5, 0.5, 0.5], ["O", "2m", 0, 0.2725, 0], ["O", "2n", 0, 0.2569, 0.5], ["O", "2q", 0, 0, 0.2655], ["O", "2r", 0, 0.5, 0.2548], ["O", "4v", 0.5, 0.25, 0.2507]], "relaxed_in": "r²SCAN+U (U = 1 eV on V)", "starting_structure": "a calculated one from the Materials Project"}, "values": {"is_altermagnet": false, "largest_spin_moment_within_a_sphere_μB": 2.11}, "ground_state": {"method": "r²SCAN+U", "program": "dft", "energy_above_hull_meV_per_atom": 112, "magnetic_order": "antiferromagnetic"}, "notes_on_the_results": {"notes": ["In the calculated order, spins are opposed in all of the V–V pairs at 4.34 Å. The real crystal's pattern can be another.", "It isn't an altermagnet, since a translation takes one spin's atoms to the other's, which makes the two spins' bands the same at every k-point. None of the orders that were searched is one.", "The remaining notes are on the crystal's structure and ground state.", "The lowest calculated mixture of competing phases rests on the fitted energy of V, with which that metal's compounds are usually off by 0.1 eV for each of its atoms, and seldom by over 0.3. Alloys and other metal-rich compounds of V are left out in r²SCAN+U, and one of them might lower the mixture."]}}